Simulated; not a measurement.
{"formula": "BaIn2Sn9", "space_group": "R-3m", "property": "Bader charges", "method": {"name": "r²SCAN, with Bader's analysis of the density", "program": "our DFT code", "known_error": "In our tests on over 100 crystals, our DFT code's and VASP's mean charges of an element differed by 0.01 e in the median, and by about 0.3 e at most, in perchlorates, where our DFT code's match a calculation with all the electrons."}, "notes": ["Sites are numbered by element in the order of the structure's list, and are given only where an element's atoms differ by 0.05 e or more.", "A Bader charge is not an oxidation state: in a salt it's usually smaller, and in an alloy it also counts how the atoms share the space.", "Our own script averages the atoms' charges, and gives any maximum of the density on a bond between two like atoms of a non-metal or metalloid to those atoms.", "Electrons between the atoms, as in an electride, count as an atom's unless the density has a maximum there.", "The values leave out spin–orbit coupling.", "The remaining notes are on the crystal's structure and ground state.", "r²SCAN puts grey tin, the reference for Sn, about 0.1 eV per atom too far below white tin, the metal (against the real difference in Mehl et al., arXiv:2010.07168). So a metal's formation energy can be about 0.1 eV too high for each Sn atom, as our fit to measured intermetallics also finds, with a wide scatter. That changes its energy above the hull only where elemental Sn is a competing phase."], "structure": {"cell": {"a": 6.641, "c": 28.896}, "sites": [["Ba", "3a", 0, 0, 0], ["In", "6c", 0, 0, 0.1412], ["Sn", "3b", 0, 0, 0.5], ["Sn", "6c", 0, 0, 0.344], ["Sn", "18h", 0.1533, 0.8467, 0.2455]], "relaxed_in": "r²SCAN", "starting_structure": "a calculated one from the Alexandria database"}, "values": {"mean_charges_e": {"Ba": 1.31, "In": 0.19, "Sn": -0.19}, "charges_of_unlike_sites_e": {"Sn1": -0.04, "Sn2": -0.26, "Sn3": -0.19}, "mean_basin_volumes_Å3": {"Ba": 31.5, "In": 31.3, "Sn": 30.4}}, "ground_state": {"method": "r²SCAN", "program": "our DFT code", "energy_above_hull_meV_per_atom": 215, "magnetic_order": "none"}, "run_times": {"this_property": ["Our DFT code, r²SCAN single point with Bader charges (12 atoms, 256 k-points): 81 s on 4 vCPUs (Intel Xeon)."]}}